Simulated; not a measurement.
{"formula": "La2CuO4", "space_group": "Cmce", "property": "magnetic ordering temperature, exchange couplings and magnons", "method": {"name": "r²SCAN linear response, with a classical Monte Carlo", "program": "The DFT code and UppASD 6.0.2", "known_error": "On insulators it came within a fifth of the measured ordering temperature for 10 of 16 in our first test, but within a quarter for only 3 of 11 in a second, where it gave 0.5 to 5 times the measured one."}, "notes": ["The spins are turned slightly, with all the electrons free to relax, and the energy is mapped on E = −Σ J e·e over pairs of unit vectors, so a positive J favours parallel spins.", "The response is on a k-mesh of 162 points, with 152 empty bands and a smearing of 0.05 eV.", "The Curie–Weiss temperature is much rougher than an ordering temperature, and can have the wrong sign where couplings compete.", "A coupling's neighbours are the number of such pairs that an atom of its first site has, on average.", "With the same couplings, quantum spins S would have mean-field and Curie–Weiss temperatures (S + 1)/S times as large as these classical ones.", "On Cu, r²SCAN's magnons are probably too high, as Sr₂CuO₂Cl₂'s are by over half.", "The remaining notes are on the crystal's structure and ground state.", "A real form can lie above another if it is made at high pressure or temperature. DFT can also misrank two forms, as r²SCAN puts rutile above anatase, and hcp Co above bcc.", "r²SCAN can choose the wrong magnetic order, or give one to a crystal that really has none."], "caution": "Some of these results are doubtful; see the notes after them.", "structure": {"cell": {"a": 5.313, "b": 13.168, "c": 5.447}, "sites": [["La", "8f", 0, 0.1389, 0.4888], ["Cu", "4a", 0, 0, 0], ["O", "8e", 0.25, 0.4911, 0.25], ["O", "8f", 0, 0.1858, 0.0508]], "relaxed_in": "r²SCAN", "starting_structure": "a measured one from the Crystallography Open Database"}, "values": {"neel_temperature_K": 247, "mean_field_temperature_K": 462, "curie_weiss_temperature_K": -222, "model_keeps_the_order": true, "magnon_bandwidth_meV": 495, "fastest_magnon_speed_km_per_s": 170, "mean_spins_with_what_they_induce_μB": {"Cu": 0.64}, "chief_couplings": [{"pair": "Cu–Cu", "distance_Å": 3.8, "neighbours": 4, "spins": "opposed", "J_meV": -19.8}, {"pair": "Cu–Cu", "distance_Å": 5.31, "neighbours": 2, "spins": "parallel", "J_meV": 7.9}, {"pair": "Cu–Cu", "distance_Å": 5.45, "neighbours": 2, "spins": "parallel", "J_meV": 9.4}, {"pair": "Cu–Cu", "distance_Å": 7.61, "neighbours": 4, "spins": "parallel", "J_meV": -1.3}, {"pair": "Cu–Cu", "distance_Å": 8.42, "neighbours": 4, "spins": "opposed", "J_meV": -1.4}, {"pair": "Cu–Cu", "distance_Å": 8.59, "neighbours": 4, "spins": "opposed", "J_meV": -1.2}]}, "measured": ["The measured magnetic order is antiferromagnetic, by neutron diffraction, on a powder (quoted by Tranquada, arXiv:cond-mat/0512115, 2005).", "The measured Néel temperature is 325 K, by neutron scattering, on an annealed single crystal (quoted by Tranquada, arXiv:cond-mat/0512115, 2005).", "The measured speed of spin waves is 129.1 km/s, by inelastic neutron scattering, on a single crystal (quoted by Mason, arXiv:cond-mat/9812287, 1998).", "A real order can be non-collinear, or repeat over a longer distance than any of the few arrangements that are calculated.", "Measured: Néel temperature 320 K (approximate).", "Measured: Néel temperature 325 K (neutron scattering).", "Measured: Néel temperature 300 K (approximate)."], "ground_state": {"method": "r²SCAN", "program": "dft", "energy_above_hull_meV_per_atom": 25, "magnetic_order": "antiferromagnetic"}, "notes_on_the_results": {"notes": ["In this calculation it is an insulator.", "All of one atom's couplings add up to: Cu +119 meV. In such a sum each counts as positive where it favours this order. The model fades them out between 7 and 14 Å, and each sum is of the faded ones, though the chief couplings are given whole. In the model, parallel spins lie 88 meV per spin above this order, with the structure held.", "This order isn't quite stable in the model, but cooling it in UppASD finds nothing that is lower by a thousandth of its energy.", "Its layers or chains are hardly coupled, or their couplings cancel, and a lone layer or chain of such spins never quite orders. So the Monte Carlo's figure is only an estimate: the temperature at which the order spreads across the finite sample that was simulated, or across one of its layers. Whether and where the real crystal orders would depend on its anisotropy and on quantum fluctuations, which are left out.", "The magnons are from linear spin-wave theory without anisotropy. The long waves' speed in the slowest direction couldn't be settled.", "The remaining notes are on the crystal's structure and ground state.", "The crystal lies 25 meV per atom above another structure of this formula, one from the Materials Project in space group I4/mmm.", "Without a U, the gap in r²SCAN of a compound with moments on an open d shell can be several times too narrow."]}, "run_times": {"this_property": ["r²SCAN single point (14 atoms, 72 k-points, spin-polarised, light settings): 16 s on 4 vCPUs (AMD EPYC).", "r²SCAN single point with exchange couplings (14 atoms, 162 k-points, spin-polarised): 4.4 min on 16 vCPUs (Intel Xeon).", "UppASD, classical Heisenberg Monte Carlo temperature scan with the model's ground state and spin waves (2 spins and 118 couplings per cell, supercells of some thousands of spins): 56 s on 16 vCPUs (AMD EPYC).", "Together these used 86 vCPU-minutes."]}}